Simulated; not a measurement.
{"formula": "TaFe5Al4", "space_group": "P4/mmm", "property": "relaxed structure and formation energy", "method": {"name": "r²SCAN", "program": "dft", "known_error": "On magnetic metals in our tests, it missed measured formation enthalpies by 0.08 eV per atom and volumes by 2% on average. Its competing phases and elements may have used any of our builds. Put on one zero, their energies agreed within 0.13 meV per atom in nine of ten, but about one magnetic run in fifty ended in another state."}, "notes": ["A learned potential took the relaxation's first steps, and DFT finished it. No distortion of lower symmetry was looked for, except any that an order of spins or orbitals brings, so the crystal may be unstable against one.", "The values with spin–orbit coupling rest on a further run, with no atom moved and the spins started along c. All the others leave it out.", "The hull is built from a list of measured and predicted phases of these elements, in the same method. Most of those were relaxed by a learned potential and then loosely by DFT, which in a few left the potential's cell as it was.", "In our tests the cohesive energies of 22 transition metals missed by 0.4 eV per atom on average, and a compound carries its elements' errors in proportion.", "The states at the Fermi level are averaged over about 0.1 eV.", "A label such as Fe1 counts that element's sites, in the structure's order.", "The formation energy is relative to bcc Ta, ferromagnetic bcc Fe and fcc Al.", "Our list of phases has no other structure of this formula, so none was compared.", "r²SCAN puts the magnetic metals Cr, Fe and Co too low in energy beside many of their compounds, so one that has been made can seem unstable, most of all where that element is among its competing phases. In our tests, the formation energies of CoSb, Co₂P, Zr₂Co, HfCo₂, FeGe, FeSi and Cr₃Si lay about 0.1 to 0.2 eV per atom above measured ones, but those of Pt's alloys with Cr or Fe (CrPt₃, FePt, FePt₃ and Fe₃Pt) lay about as far below.", "r²SCAN can give a metal moments that are too large, or that the real one lacks, and can choose the wrong order."], "caution": "Some of these results are doubtful; see the notes after them.", "structure": {"cell": {"a": 3.031, "c": 13.894}, "sites": [["Ta", "1a", 0, 0, 0], ["Fe", "1d", 0.5, 0.5, 0.5], ["Fe", "2h", 0.5, 0.5, 0.107], ["Fe", "2h", 0.5, 0.5, 0.3105], ["Al", "2g", 0, 0, 0.2068], ["Al", "2g", 0, 0, 0.4032]], "relaxed_in": "r²SCAN", "before_relaxation": {"source": "a calculated one from the Alexandria database", "space_group": "P4/mmm", "cell": {"a": 2.941, "c": 14.32}, "sites": [["Ta", "1a", 0, 0, 0], ["Fe", "1d", 0.5, 0.5, 0.5], ["Fe", "2h", 0.5, 0.5, 0.1042], ["Fe", "2h", 0.5, 0.5, 0.3045], ["Al", "2g", 0, 0, 0.2069], ["Al", "2g", 0, 0, 0.4016]]}}, "values": {"formation_energy_eV_per_atom": -0.183, "energy_above_hull_meV_per_atom": 89, "cohesive_energy_eV_per_atom": 4.75, "band_gap_eV": 0.0, "states_at_fermi_level_per_eV_per_atom": 0.36, "unenhanced_sommerfeld_coefficient_mJ_per_K2_per_mol_of_atoms": 0.84, "density_g_per_cm3": 7.39, "volume_Å3_per_atom": 12.77, "magnetic_order": "antiferromagnetic", "kind_of_order_is_decided_in_this_method": true, "net_moment_μB_per_formula_unit": 0.0, "formation_energy_with_spin_orbit_eV_per_atom": -0.185, "band_gap_with_spin_orbit_eV": 0.0, "states_at_fermi_level_with_spin_orbit_per_eV_per_atom": 0.35, "dimensions_of_bonding": 3, "is_polar": false, "nearest_neighbours_Å": {"Fe–Al": 2.5, "Ta–Fe": 2.61}, "neighbours": {"Ta": "8 Fe at 2.61 Å, 2 Al at 2.87 Å and 4 Ta at 3.03 Å", "Fe1": "8 Al at 2.53 Å and 2 Fe at 2.63 Å", "Fe2": "4 Al at 2.55 Å, 4 Ta at 2.61 Å and 6 Fe (1 at 2.83, 1 at 2.97 and 4 at 3.03 Å)", "Fe3": "8 Al (4 at 2.50 and 4 at 2.58 Å) and 2 Fe at 2.63 and 2.83 Å", "Al1": "8 Fe (4 at 2.55 and 4 at 2.58 Å), 1 Al at 2.73 Å and 1 Ta at 2.87 Å", "Al2": "8 Fe (4 at 2.50 and 4 at 2.53 Å) and 2 Al at 2.69 and 2.73 Å"}, "lowest_mixture_of_other_formulas": [{"formula": "Fe2Al", "space_group": "P-3m1", "share_of_atoms": 0.686, "formation_energy_eV_per_atom": -0.227, "structure_is_from": "Alexandria"}, {"formula": "Ta2FeAl3", "space_group": "P6_3/mmc", "share_of_atoms": 0.257, "formation_energy_eV_per_atom": -0.37, "structure_is_from": "OQMD"}, {"formula": "TaAl3", "space_group": "I4/mmm", "share_of_atoms": 0.057, "formation_energy_eV_per_atom": -0.369, "structure_is_from": "the Materials Project"}], "energy_above_that_mixture_meV_per_atom": 89}, "notes_on_the_results": {"notes": ["In its magnetic order, a distortion strains the crystal by up to 1.7%, which is averaged out in the structure that is given."]}, "run_times": {"relaxation_and_ground_state": ["The learned potential PET-OMat, first guess at the structure, which DFT may not use (10 atoms): 10 s on 4 vCPUs (AMD EPYC).", "r²SCAN single point, 3 runs (10 atoms, spin-polarised): from 46 s (324 k-points, light settings) to 1.8 min (72 k-points) on 4 vCPUs (AMD EPYC), summing to 3.4 min.", "r²SCAN relaxation, 15 runs (spin-polarised): from 13 s (10 atoms, 324 k-points, 7 steps) to 83 s (20 atoms, 144 k-points, 13 steps) on 16 vCPUs (AMD EPYC), summing to 8.9 min.", "r²SCAN relaxation (10 atoms, 288 k-points, 6 steps): 20 s on 4 vCPUs (AMD EPYC).", "r²SCAN single point, 18 runs (10 atoms): from 10 s (324 k-points, light settings) to 61 s (676 k-points, spin-polarised) on 4 vCPUs (AMD EPYC), summing to 6.8 min.", "r²SCAN single point, 32 runs (20 atoms, spin-polarised): from 8 s (196 k-points, light settings) to 52 s (200 k-points, light settings) on 16 vCPUs, summing to 11 min.", "r²SCAN single point with band energies (20 atoms, 384 k-points, bands at 181 k-points, spin-polarised): 71 s on 16 vCPUs (AMD EPYC).", "r²SCAN single point with density of states (20 atoms, 120 k-points, 960-point k-mesh for the density of states, spin-polarised): 40 s on 16 vCPUs (AMD EPYC).", "r²SCAN+SOC single point with density of states (20 atoms, 120 k-points, 960-point k-mesh for the density of states): 2.2 min on 16 vCPUs (AMD EPYC).", "Together these used 7.1 vCPU-hours."]}}